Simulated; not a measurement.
{"formula": "ZrAsS", "space_group": "Immm", "property": "optical response and colour of a metal", "method": {"name": "r²SCAN", "program": "dft", "known_error": "In our tests on 21 metals, its reflectance near 633 nm missed the measured one by 4 percentage points in the median, but by 19 to 28 in copper, TiN and AuAl₂, and in an earlier test by 38 in VN."}, "notes": ["The spectrum is that of independent particles, without local fields or spin–orbit coupling. The free electrons' damping isn't calculated, but taken as 0.1 eV. The transitions between bands are smeared by 0.1 eV, and their lifetimes, which would smooth peaks and dips, are left out.", "A reflectance is a flat surface's at normal incidence, and the colour is that of its mirror reflection in daylight. They and ε are means over polarisations. The film is free-standing and has that mean ε, and the sunlight is AM1.5G. The sphere is far smaller than the wavelength, and a value for a range is a mean over photon energy.", "The lowest plasmon is taken as the first energy at which ε₁ rises through zero with an ε₂ under 2, or under 5 if that zero is sharp. The strongest peak of energy loss can lie far higher. Over 8 eV ε₁ often grazes zero, so the plasmon can be many eV wide, and another zero could have counted. Its energy hasn't been tested against measurement."], "values": {"unscreened_plasma_energy_of_free_electrons_eV": 1.75, "least_unscreened_plasma_energy_over_polarisations_eV": 0.9, "polarisation_of_plasmon_and_onset": "along a", "lowest_plasmon_eV": 20.23, "interband_onset_eV": null, "reflectance_percent": {"450 nm": 42, "550 nm": 46, "633 nm": 47, "650 nm": 46}, "permittivity_at_633_nm": {"ε1": 14, "ε2": 22}, "interband_ε2": {"0.5 eV": 14, "0.75 eV": 11, "1 eV": 9.0, "1.25 eV": 7.8, "1.5 eV": 8.3, "2 eV": 21, "3 eV": 14, "5 eV": 9.9}, "colour_CIELAB": {"L*": 74, "a*": -1, "b*": 4, "C*": 4}, "sunlight_absorbed_by_an_opaque_piece_percent": 56, "daylight_through_a_10_nm_film_percent": 27, "width_of_hyperbolic_range_eV": 0.2, "absorption_of_a_small_sphere_in_water_um2_per_um3": {"400 to 700 nm": 9.1, "700 to 1350 nm": 4.5}, "mean_interband_ε2_from_800_to_2500_nm": 9.4}, "structure": {"cell": {"a": 3.646, "b": 5.111, "c": 12.468}, "sites": [["Zr", "4i", 0, 0, 0.3612], ["As", "4g", 0, 0.2367, 0], ["S", "4j", 0.5, 0, 0.2124]], "relaxed_in": "r²SCAN", "starting_structure": "a calculated one, made by putting other elements into a structure from the Materials Project or the Crystallography Open Database and relaxing it with the learned potential PET-OMat"}, "ground_state": {"method": "r²SCAN", "program": "dft", "energy_above_hull_meV_per_atom": 0, "magnetic_order": "none"}, "notes_on_the_results": {"notes": ["The free electrons' plasma energy is 1.75 eV (2.7 along a, 1.0 along b and 0.9 along c). The plasmon is given for light polarised along a, where the crystal conducts best. That polarisation's ε₁ first rises through zero at 1.24 eV, but with an ε₂ of 7.2 that is too damped to count as a plasmon. The lowest zero that is sharp, or has little loss, is the plasmon at 20.23 eV.", "Up to 8 eV, the mean ε₂ of the transitions between bands has a local peak of 22 at 2.0 eV. For light polarised along a, the ε₂ of the transitions between bands is already over 1 at 0.3 eV, the lowest energy that is looked at, so no onset is given. A clear window, in which it stays under 1 just above the plasmon, is looked for only where the plasmon lies under 5 eV.", "At 633 nm, by axis, ε is 13 + 6.3i along a, 13 + 49i along b and 16 + 9.2i along c. Depending on the polarisation, it reflects 35% along a, 64% along b and 40% along c, a contrast of 29 points.", "Between 0.5 and 5 eV, a small sphere of it in water absorbs with its most prominent peak at 1.25 eV, where its cross-section for each volume is 6.2 μm² per μm³ and ε is 0.10 + 7.2i for the polarisation that absorbs most. By 5 eV that cross-section has risen further, to 46. The sphere's plasmon needs ε₁ near −3.5 and a small ε₂.", "From 0.40 eV to 0.60 eV the crystal is hyperbolic: ε₁ is negative for one polarisation and positive for another, and in both larger in size than ε₂. The loss matters least at 0.52 eV, where ε is −37 + 27i along a, 22 + 5.3i along b and 16 + 13i along c. Its lower end is set by the negative ε₁, and just beyond it ε is −67 + 71i along a. Its upper end is set by the negative ε₁, and just beyond it ε is −20 + 21i along a."]}, "run_times": {"this_property": ["r²SCAN single point with independent-particle optics (6 atoms, 560 k-points, 45 empty bands): 16 min on 4 vCPUs (AMD EPYC)."]}}